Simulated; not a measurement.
{"formula": "Ba2Cu2AsP", "space_group": "P-6m2", "property": "phonon-limited electrical resistivity", "method": {"name": "An attempt at harmonic phonons and their coupling to the electrons by linear response in r²SCAN, without spin–orbit coupling, and then at the Boltzmann equation, whose result our own script scales to the converged plasma energy", "program": "dft"}, "notes": ["As and P are ordered here on sites with like surroundings, over which a real sample may mix them at random. The resistivity is the ordered model's. Scattering by disorder is left out, and can far outweigh the phonons', so the disordered alloy's may be many times higher.", "The DFT code relaxed the crystal again in r²SCAN, where its volume is the same. Linear response gave its harmonic phonons and their coupling to the electrons, on a mesh that stands for a supercell 13 Å wide. The electrons' smearing of 0.4 eV, with which the phonons were calculated, can hide a weak charge-density wave. For the sums over the Fermi surface, the phonons and their coupling were interpolated onto a much denser mesh."], "caution": "Some of these results are doubtful; see the notes after them.", "structure": {"cell": {"a": 4.264, "c": 9.234}, "sites": [["Ba", "2g", 0, 0, 0.246], ["Cu", "1c", "1/3", "2/3", 0], ["Cu", "1f", "2/3", "1/3", 0.5], ["As", "1d", "1/3", "2/3", 0.5], ["P", "1e", "2/3", "1/3", 0]], "relaxed_in": "r²SCAN", "starting_structure": "a calculated one from the Open Quantum Materials Database"}, "values": {"resistivity_300K_microohm_cm": null}, "ground_state": {"method": "r²SCAN", "program": "dft", "energy_above_hull_meV_per_atom": 6, "magnetic_order": "none"}, "notes_on_the_results": {"notes": ["No value is given. It is a semimetal or a poor metal, with a plasma energy of 1.2 eV in r²SCAN, whose few carriers depend too much on the functional and the mesh.", "The run's numbers follow all the same. They may be far off.", "By the Boltzmann equation, phonons give a perfect crystal 107 μΩ cm at 300 K, as the inverse of its mean conductivity. It is 85.9 in the plane of a and b, and 209 along c.", "Carriers, in r²SCAN: a plasma energy of 1.20 eV, 0.10 states per eV per atom at the Fermi level, and a root mean square speed of 0.36 × 10⁶ m/s. The plasma energy is a root mean square over directions. It is 1.36 in the plane of a and b, and 0.791 along c.", "Scattering: λ = 0.14, and λ_tr = 0.14 with each collision counted by how much it turns the current. Half of λ_tr comes from phonons under 14.1 meV. The lifetime, by Drude's formula, is 31.8 fs.", "In μΩ cm, the resistivity is 1207 λ_tr over the square of the plasma energy in eV, times 0.97 for how fully 300 K excites the phonons, and times 0.92 for the rest: the current favours the states that scatter least, and the bands change within kT of the Fermi level. With only the temperature and the phonons' excitation changed, as in Ziman's formula, it rises by 0.356% per K at 300 K, and falls to 18.6 μΩ cm at 77 K, where that formula errs high. Half of the resistivity at 77 K comes from phonons under 11.4 meV.", "The mean free path, weighted by the current, is 13.0 nm. A square wire 8 nm wide along a, the best of three directions at right angles, would have 190 μΩ cm, if its walls scatter every electron diffusely. Wires in other directions may differ: in our two tests on cubic metals, they gave up to 7% more in NiAl, and about twice as much in ReO₃.", "By Drude's formula, the resistivity is scaled from the plasma energy on the Fermi surface's mesh to the converged one. The mean free path isn't scaled, and its change with the mesh isn't given. With an eighth of the points on the mesh for the Fermi surface, the resistivity comes out within 1%, and the wire's differs by under 1%. The full mesh's density of states is within 3% of the converged one. The phonons' own mesh wasn't refined. At q = (0.5, 0, 0) and q = (0.5, 0, 0.5) in the reciprocal axes of the cell that is given, where a distortion would double the primitive cell, the phonons are merely interpolated, so an instability there could be missed."], "on_the_method": {"known_error": "In our tests it gave 0.35 to 1.6 times the measured resistivities of 37 compounds, and typically 0.85 times. Those runs had passed the checks that this one failed."}}, "run_times": {"this_property": ["r²SCAN single point, 2 runs (6 atoms): 5 s (81 k-points) and 11 s (864 k-points) on 4 vCPUs (AMD EPYC).", "r²SCAN relaxation (6 atoms, 324 k-points, 2 steps): 9 s on 4 vCPUs (AMD EPYC).", "r²SCAN DFPT electron–phonon coupling with its ground state, Boltzmann resistivity and Eliashberg equations (6 atoms, 486 k-points, 18-point q-mesh, 9,216-point fine k- and q-mesh): 11 min on 60 vCPUs (Intel Xeon).", "Together these used 11 vCPU-hours."]}}